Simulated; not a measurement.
{"formula": "C12H14O3", "space_group": "P-1", "property": "spin–orbit splittings at the band edges", "method": {"name": "r²SCAN with spin–orbit coupling", "program": "dft", "known_error": "In our tests on 11 semiconductors with no atom heavier than tellurium, r²SCAN's split-off energies were typically 5% under the measured ones (in Carrier and Wei, arXiv:cond-mat/0403409), while its gaps are usually too narrow, and its spin splittings have had only one test against measurement (Sakano et al., arXiv:1205.3005)."}, "notes": ["The bands, and so the gap, were made self-consistent with spin–orbit coupling, with no atom moved.", "The crystal has an inversion, which with time reversal keeps every level twofold, so no band's spins are split.", "Coordinates of k are in the reciprocal axes of the conventional cell.", "The remaining notes are on the crystal's structure and ground state.", "In a crystal of molecules, the gap in r²SCAN+rVV10 was typically 35 to 45% narrower than by G₀W₀ in our tests."], "values": {"r²SCAN_gap_without_the_coupling_eV": 3.94, "r²SCAN_gap_with_the_coupling_eV": 3.94, "valence_top_at": "Γ", "conduction_bottom_at": "zone-boundary point k = (0.5, 0.5, 0)", "valence_spin_splitting_meV": 0, "valence_spin_splitting_coefficient_α_eV_Å": 0, "conduction_spin_splitting_meV": 0, "conduction_spin_splitting_coefficient_α_eV_Å": 0}, "structure": {"cell": {"a": 7.099, "b": 7.879, "c": 9.965, "alpha": 72.72, "beta": 71.52, "gamma": 80.31}, "sites": [["C", "2i", 0.0136, 0.0987, 0.3333], ["C", "2i", 0.0199, 0.9435, 0.2694], ["C", "2i", 0.0258, 0.5767, 0.1498], ["C", "2i", 0.1786, 0.9628, 0.757], ["C", "2i", 0.1967, 0.9418, 0.1359], ["C", "2i", 0.2197, 0.4997, 0.0602], ["C", "2i", 0.2212, 0.6121, 0.1543], ["C", "2i", 0.2806, 0.5799, 0.4185], ["C", "2i", 0.3199, 0.6173, 0.2579], ["C", "2i", 0.3271, 0.778, 0.128], ["C", "2i", 0.3635, 0.0594, 0.682], ["C", "2i", 0.4693, 0.5013, 0.3256], ["H", "2i", 0.0047, 0.8166, 0.3526], ["H", "2i", 0.0598, 0.5157, 0.7548], ["H", "2i", 0.0598, 0.3184, 0.91], ["H", "2i", 0.1646, 0.8946, 0.8717], ["H", "2i", 0.1665, 0.4906, 0.4879], ["H", "2i", 0.2612, 0.5558, 0.9424], ["H", "2i", 0.2592, 0.358, 0.096], ["H", "2i", 0.2962, 0.6843, 0.4639], ["H", "2i", 0.369, 0.1304, 0.5687], ["H", "2i", 0.3644, 0.1543, 0.7423], ["H", "2i", 0.3918, 0.4469, 0.6888], ["H", "2i", 0.4658, 0.7968, 0.0408], ["H", "2i", 0.4968, 0.967, 0.683], ["H", "2i", 0.4798, 0.3604, 0.332], ["O", "2i", 0.1212, 0.1534, 0.3798], ["O", "2i", 0.1657, 0.8261, 0.6832], ["O", "2i", 0.2243, 0.0777, 0.0351]], "relaxed_in": "r²SCAN+rVV10", "starting_structure": "a measured one from the Crystallography Open Database"}, "ground_state": {"method": "r²SCAN+rVV10", "program": "dft", "energy_above_hull_meV_per_atom": 288, "magnetic_order": "none"}, "notes_on_the_results": {"notes": ["Without the coupling, neither edge is a threefold level that lies clear of the other bands, so no split-off energy is given.", "The remaining notes are on the crystal's structure and ground state.", "Its volume ends 5% smaller than in the measured structure from which it began. The calculation leaves out thermal and zero-point expansion."]}, "run_times": {"this_property": ["r²SCAN single point, 2 runs (58 atoms): 8 s (24 k-points) and 19 s (96 k-points) on 16 vCPUs (AMD EPYC).", "r²SCAN single point with band energies, 3 runs (58 atoms, 24 k-points): from 8 s (bands at 15 k-points) to 29 s (bands at 107 k-points) on 16 vCPUs (AMD EPYC), summing to 52 s.", "r²SCAN+SOC single point with band energies (58 atoms, 24 k-points, with a search for the band edges over many further k-points): 22 s on 16 vCPUs (AMD EPYC).", "Together these used 27 vCPU-minutes."]}}